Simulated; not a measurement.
{"series": "A film of tetragonal (P4mm) BaTiO₃ (001), 17 cation planes thick, at the polar bulk's lattice, between VN(001) electrodes", "what_changes": "the film's endings", "about": "These values are gathered from the members' own records, and the series may have further members that aren't given here. A pair of members is compared in the methods that have both. The methods disagree on it if two put it in opposite orders, each by more than any stated margin, and it's otherwise too close to tell if one is within that margin. Signs are counted likewise. A percentage is null where the mean size is within the margin. Agreement between methods doesn't show that they're right.", "quantities": [{"quantity": "the electron barrier at the top electrode, with the polarisation pointing towards it, with HSE06's band edges, in eV", "methods_and_checks": ["Each is a shorted, periodic stack at 0 K, relaxed in r²SCAN+rVV10 in VASP from one domain, with interfaces that the learned potential PET-MAD proposed. The other methods are single points on that structure. The electrodes are strained onto the film, by amounts and in cells that can differ between members. An alloy is one ordered arrangement. A stack with an electrode of pure Fe, Co or Ni has collinear spin, and any other has no spin, even if it's magnetic. A barrier is the distance from the Fermi level to the film's band edge, extrapolated to its outermost cations along the straight line of the electrostatic potential at its middle's atoms, whose slope is the field. In a polar (001) fluorite that line is fitted with a tail from each face, which falls to 31% a plane, so its field is the one that the middle would have without the faces' distortions. The values with HSE06's edges are r²SCAN+rVV10's, moved by HSE06's shift of the edge in the film's bulk, so for one bulk their changes are r²SCAN+rVV10's own. These ideal interfaces miss our marks against measured ones, which are rough, oxidised and full of defects. Our 52 barriers with HSE06's edges are a mean of 0.6 eV (28%) off, counting three that we couldn't calculate as wholly wrong, and their changes between electrodes 0.47 eV (94%), with 71% of signs right. In GaN the Fermi level always came out too near the valence band, by up to 1.2 eV. In our own tests, HSE06 in the whole stack differed from its edges alone by a mean of 0.15 eV, and by up to 0.7 (25%). An electrode twice as thick moved two stacks' barriers by up to 0.07 eV (3%), and Quantum ESPRESSO matched VASP's PBEsol barriers to a mean of 0.01 eV (under 1%). Faces of nearly the same energy can have very different barriers, and the search can miss a lower one. Between HfO₂, Hf₀.₅Zr₀.₅O₂ and ZrO₂ on one electrode, beyond the usual shift between those films, 30% of the barriers differed by over 0.25 eV (14% of their mean), and the worst by 2.5 eV, which can reverse the change on switching. So such a difference may come from the face that was found, and not from the film or electrode."]}, {"quantity": "the electron barrier at the top electrode, with the polarisation pointing towards it, in eV", "methods_and_checks": ["Each is a shorted, periodic stack at 0 K, relaxed in r²SCAN+rVV10 in VASP from one domain, with interfaces that the learned potential PET-MAD proposed. The other methods are single points on that structure. The electrodes are strained onto the film, by amounts and in cells that can differ between members. An alloy is one ordered arrangement. A stack with an electrode of pure Fe, Co or Ni has collinear spin, and any other has no spin, even if it's magnetic. A barrier is the distance from the Fermi level to the film's band edge, extrapolated to its outermost cations along the straight line of the electrostatic potential at its middle's atoms, whose slope is the field. In a polar (001) fluorite that line is fitted with a tail from each face, which falls to 31% a plane, so its field is the one that the middle would have without the faces' distortions. These ideal interfaces miss our marks against measured ones, which are rough, oxidised and full of defects. Our 52 barriers with HSE06's edges are a mean of 0.6 eV (28%) off, counting three that we couldn't calculate as wholly wrong, and their changes between electrodes 0.47 eV (94%), with 71% of signs right. In GaN the Fermi level always came out too near the valence band, by up to 1.2 eV. In our own tests, HSE06 in the whole stack differed from its edges alone by a mean of 0.15 eV, and by up to 0.7 (25%). An electrode twice as thick moved two stacks' barriers by up to 0.07 eV (3%), and Quantum ESPRESSO matched VASP's PBEsol barriers to a mean of 0.01 eV (under 1%). Faces of nearly the same energy can have very different barriers, and the search can miss a lower one. Between HfO₂, Hf₀.₅Zr₀.₅O₂ and ZrO₂ on one electrode, beyond the usual shift between those films, 30% of the barriers differed by over 0.25 eV (14% of their mean), and the worst by 2.5 eV, which can reverse the change on switching. So such a difference may come from the face that was found, and not from the film or electrode."], "members": [{"member": "ending in BaO", "note": "It has doubts on the k-mesh and a barrier that electrons in the film probably pin. ", "r²SCAN+rVV10": 0.07, "PBEsol": 0.05, "LDA": 0.05, "RPBE": 0.06}, {"member": "ending in TiO₂", "note": "It has doubts on the k-mesh. ", "r²SCAN+rVV10": -0.21, "PBEsol": -0.23, "LDA": -0.24, "RPBE": -0.22}], "agreement": {"margin": 0.05, "all methods": {"on_each_member's_sign": {"agree": 1, "disagree": 0, "too_close_to_tell": 1}, "on_each_pair's_order": {"agree": 1, "disagree": 0}}, "PBEsol against r²SCAN+rVV10": {"on_each_member's_sign": {"agree": 1, "disagree": 0, "too_close_to_tell": 1}, "on_each_pair's_order": {"agree": 1, "disagree": 0}, "mean_difference": -0.02, "mean_absolute_difference_as_percent_of_the_mean_size": 14.3, "mean_absolute_difference_in_changes_between_members_as_percent_of_their_mean_size": 0.0}, "LDA against r²SCAN+rVV10": {"on_each_member's_sign": {"agree": 1, "disagree": 0, "too_close_to_tell": 1}, "on_each_pair's_order": {"agree": 1, "disagree": 0}, "mean_difference": -0.025, "mean_absolute_difference_as_percent_of_the_mean_size": 17.9, "mean_absolute_difference_in_changes_between_members_as_percent_of_their_mean_size": 3.6}, "RPBE against r²SCAN+rVV10": {"on_each_member's_sign": {"agree": 2, "disagree": 0}, "on_each_pair's_order": {"agree": 1, "disagree": 0}, "mean_difference": -0.01, "mean_absolute_difference_as_percent_of_the_mean_size": 7.1, "mean_absolute_difference_in_changes_between_members_as_percent_of_their_mean_size": 0.0}}}, {"quantity": "the electron barrier at the top electrode, with the polarisation pointing away from it, with HSE06's band edges, in eV", "methods_and_checks": ["Each is a shorted, periodic stack at 0 K, relaxed in r²SCAN+rVV10 in VASP from one domain, with interfaces that the learned potential PET-MAD proposed. The other methods are single points on that structure. The electrodes are strained onto the film, by amounts and in cells that can differ between members. An alloy is one ordered arrangement. A stack with an electrode of pure Fe, Co or Ni has collinear spin, and any other has no spin, even if it's magnetic. A barrier is the distance from the Fermi level to the film's band edge, extrapolated to its outermost cations along the straight line of the electrostatic potential at its middle's atoms, whose slope is the field. In a polar (001) fluorite that line is fitted with a tail from each face, which falls to 31% a plane, so its field is the one that the middle would have without the faces' distortions. The values with HSE06's edges are r²SCAN+rVV10's, moved by HSE06's shift of the edge in the film's bulk, so for one bulk their changes are r²SCAN+rVV10's own. These ideal interfaces miss our marks against measured ones, which are rough, oxidised and full of defects. Our 52 barriers with HSE06's edges are a mean of 0.6 eV (28%) off, counting three that we couldn't calculate as wholly wrong, and their changes between electrodes 0.47 eV (94%), with 71% of signs right. In GaN the Fermi level always came out too near the valence band, by up to 1.2 eV. In our own tests, HSE06 in the whole stack differed from its edges alone by a mean of 0.15 eV, and by up to 0.7 (25%). An electrode twice as thick moved two stacks' barriers by up to 0.07 eV (3%), and Quantum ESPRESSO matched VASP's PBEsol barriers to a mean of 0.01 eV (under 1%). Faces of nearly the same energy can have very different barriers, and the search can miss a lower one. Between HfO₂, Hf₀.₅Zr₀.₅O₂ and ZrO₂ on one electrode, beyond the usual shift between those films, 30% of the barriers differed by over 0.25 eV (14% of their mean), and the worst by 2.5 eV, which can reverse the change on switching. So such a difference may come from the face that was found, and not from the film or electrode."]}, {"quantity": "the electron barrier at the top electrode, with the polarisation pointing away from it, in eV", "methods_and_checks": ["Each is a shorted, periodic stack at 0 K, relaxed in r²SCAN+rVV10 in VASP from one domain, with interfaces that the learned potential PET-MAD proposed. The other methods are single points on that structure. The electrodes are strained onto the film, by amounts and in cells that can differ between members. An alloy is one ordered arrangement. A stack with an electrode of pure Fe, Co or Ni has collinear spin, and any other has no spin, even if it's magnetic. A barrier is the distance from the Fermi level to the film's band edge, extrapolated to its outermost cations along the straight line of the electrostatic potential at its middle's atoms, whose slope is the field. In a polar (001) fluorite that line is fitted with a tail from each face, which falls to 31% a plane, so its field is the one that the middle would have without the faces' distortions. These ideal interfaces miss our marks against measured ones, which are rough, oxidised and full of defects. Our 52 barriers with HSE06's edges are a mean of 0.6 eV (28%) off, counting three that we couldn't calculate as wholly wrong, and their changes between electrodes 0.47 eV (94%), with 71% of signs right. In GaN the Fermi level always came out too near the valence band, by up to 1.2 eV. In our own tests, HSE06 in the whole stack differed from its edges alone by a mean of 0.15 eV, and by up to 0.7 (25%). An electrode twice as thick moved two stacks' barriers by up to 0.07 eV (3%), and Quantum ESPRESSO matched VASP's PBEsol barriers to a mean of 0.01 eV (under 1%). Faces of nearly the same energy can have very different barriers, and the search can miss a lower one. Between HfO₂, Hf₀.₅Zr₀.₅O₂ and ZrO₂ on one electrode, beyond the usual shift between those films, 30% of the barriers differed by over 0.25 eV (14% of their mean), and the worst by 2.5 eV, which can reverse the change on switching. So such a difference may come from the face that was found, and not from the film or electrode."], "members": [{"member": "ending in BaO", "note": "It has doubts on the k-mesh and a barrier that electrons in the film probably pin. ", "r²SCAN+rVV10": -0.43, "PBEsol": -0.46, "LDA": -0.47, "RPBE": -0.44}, {"member": "ending in TiO₂", "note": "It has doubts on the k-mesh. ", "r²SCAN+rVV10": -0.1, "PBEsol": -0.13, "LDA": -0.13}]}, {"quantity": "the upward polarisation in the film's middle, as a share of the bulk's at the same strain, after relaxing from the upward state", "methods_and_checks": ["Each is a shorted, periodic stack at 0 K, relaxed in r²SCAN+rVV10 in VASP from one domain, with interfaces that the learned potential PET-MAD proposed. The other methods are single points on that structure. The electrodes are strained onto the film, by amounts and in cells that can differ between members. An alloy is one ordered arrangement. A stack with an electrode of pure Fe, Co or Ni has collinear spin, and any other has no spin, even if it's magnetic. The barriers' changes on switching also miss our mark. Eight are a mean of 0.7 eV (130%) from measured ones, which is worse than guessing no change. SrRuO₃'s screening length on BaTiO₃ is 2.1 and 3.4 times two measured ones. An electrode twice as thick moved two stacks' changes by 0.05 eV (14 and 10%). Faces of nearly the same energy can have very different barriers, and the search can miss a lower one. Between HfO₂, Hf₀.₅Zr₀.₅O₂ and ZrO₂ on one electrode, beyond the usual shift between those films, 30% of the barriers differed by over 0.25 eV (14% of their mean), and the worst by 2.5 eV, which can reverse the change on switching. So such a difference may come from the face that was found, and not from the film or electrode."], "members": [{"member": "ending in BaO", "note": "It has doubts on the k-mesh and a barrier that electrons in the film probably pin. ", "r²SCAN+rVV10": 1.11}, {"member": "ending in TiO₂", "note": "It has doubts on the k-mesh. ", "r²SCAN+rVV10": 0.92}]}, {"quantity": "the top electrode's electron barrier with the polarisation pointing away from it, less that with it pointing towards it, in eV", "methods_and_checks": ["Each is a shorted, periodic stack at 0 K, relaxed in r²SCAN+rVV10 in VASP from one domain, with interfaces that the learned potential PET-MAD proposed. The other methods are single points on that structure. The electrodes are strained onto the film, by amounts and in cells that can differ between members. An alloy is one ordered arrangement. A stack with an electrode of pure Fe, Co or Ni has collinear spin, and any other has no spin, even if it's magnetic. A barrier is the distance from the Fermi level to the film's band edge, extrapolated to its outermost cations along the straight line of the electrostatic potential at its middle's atoms, whose slope is the field. In a polar (001) fluorite that line is fitted with a tail from each face, which falls to 31% a plane, so its field is the one that the middle would have without the faces' distortions. A cubic electrode on a perovskite starts from one registry in both polarities, and otherwise each polarity has its own lowest interfaces. A change in their bonding can outweigh the imperfect screening, and reverse the sign. The barriers' changes on switching also miss our mark. Eight are a mean of 0.7 eV (130%) from measured ones, which is worse than guessing no change. SrRuO₃'s screening length on BaTiO₃ is 2.1 and 3.4 times two measured ones. An electrode twice as thick moved two stacks' changes by 0.05 eV (14 and 10%). Faces of nearly the same energy can have very different barriers, and the search can miss a lower one. Between HfO₂, Hf₀.₅Zr₀.₅O₂ and ZrO₂ on one electrode, beyond the usual shift between those films, 30% of the barriers differed by over 0.25 eV (14% of their mean), and the worst by 2.5 eV, which can reverse the change on switching. So such a difference may come from the face that was found, and not from the film or electrode."]}, {"quantity": "the top electrode's effective screening length, in Å", "methods_and_checks": ["Each is a shorted, periodic stack at 0 K, relaxed in r²SCAN+rVV10 in VASP from one domain, with interfaces that the learned potential PET-MAD proposed. The other methods are single points on that structure. The electrodes are strained onto the film, by amounts and in cells that can differ between members. An alloy is one ordered arrangement. A stack with an electrode of pure Fe, Co or Ni has collinear spin, and any other has no spin, even if it's magnetic. A barrier is the distance from the Fermi level to the film's band edge, extrapolated to its outermost cations along the straight line of the electrostatic potential at its middle's atoms, whose slope is the field. In a polar (001) fluorite that line is fitted with a tail from each face, which falls to 31% a plane, so its field is the one that the middle would have without the faces' distortions. The effective screening length is ε₀ times the barrier's change on switching, over the displacement field's. A cubic electrode on a perovskite starts from one registry in both polarities, and otherwise each polarity has its own lowest interfaces. A change in their bonding can outweigh the imperfect screening, and reverse the sign. The barriers' changes on switching also miss our mark. Eight are a mean of 0.7 eV (130%) from measured ones, which is worse than guessing no change. SrRuO₃'s screening length on BaTiO₃ is 2.1 and 3.4 times two measured ones. An electrode twice as thick moved two stacks' changes by 0.05 eV (14 and 10%). Faces of nearly the same energy can have very different barriers, and the search can miss a lower one. Between HfO₂, Hf₀.₅Zr₀.₅O₂ and ZrO₂ on one electrode, beyond the usual shift between those films, 30% of the barriers differed by over 0.25 eV (14% of their mean), and the worst by 2.5 eV, which can reverse the change on switching. So such a difference may come from the face that was found, and not from the film or electrode."]}, {"quantity": "the field along the polarisation, in MV/cm", "methods_and_checks": ["Each is a shorted, periodic stack at 0 K, relaxed in r²SCAN+rVV10 in VASP from one domain, with interfaces that the learned potential PET-MAD proposed. The other methods are single points on that structure. The electrodes are strained onto the film, by amounts and in cells that can differ between members. An alloy is one ordered arrangement. A stack with an electrode of pure Fe, Co or Ni has collinear spin, and any other has no spin, even if it's magnetic. A barrier is the distance from the Fermi level to the film's band edge, extrapolated to its outermost cations along the straight line of the electrostatic potential at its middle's atoms, whose slope is the field. In a polar (001) fluorite that line is fitted with a tail from each face, which falls to 31% a plane, so its field is the one that the middle would have without the faces' distortions. A cubic electrode on a perovskite starts from one registry in both polarities, and otherwise each polarity has its own lowest interfaces. A change in their bonding can outweigh the imperfect screening, and reverse the sign. The barriers' changes on switching also miss our mark. Eight are a mean of 0.7 eV (130%) from measured ones, which is worse than guessing no change. SrRuO₃'s screening length on BaTiO₃ is 2.1 and 3.4 times two measured ones. An electrode twice as thick moved two stacks' changes by 0.05 eV (14 and 10%). Faces of nearly the same energy can have very different barriers, and the search can miss a lower one. Between HfO₂, Hf₀.₅Zr₀.₅O₂ and ZrO₂ on one electrode, beyond the usual shift between those films, 30% of the barriers differed by over 0.25 eV (14% of their mean), and the worst by 2.5 eV, which can reverse the change on switching. So such a difference may come from the face that was found, and not from the film or electrode."]}]}